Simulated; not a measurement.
{"material": "amorphous SiO₂/largely crystalline HfO₂ with an oxide layer of 50% Ce and 50% Ge", "family": "dipole layers between amorphous silica and largely crystalline hafnia", "design": {"dopant": "Ge", "codopant": "Ce", "share": 50}, "added_cations_1e14_per_cm2": {"Ce": 3.63, "Ge": 3.63}, "method": "Learned potentials made this structure. NEP89 quenched the two films, and PET-MAD relaxed them, and then, with every mass set to 25 u, melted the middle of the stack at 5000 K, held it at 3200 K for 4.5 ps, cooled it to 1400 K in 9 ps and then to 100 K, and relaxed it. r²SCAN at 500 eV (PAW, Γ point, dipole correction) then relaxed it for up to 12 steps, towards 0.12 eV/Å. Atoms tagged 0 stayed where the potentials put them, and those tagged 2 moved as one body. The undoped stacks' and crystalline oxides' values were calculated beforehand in the DFT code, with the same PAW files. A threshold shift is the vacuum step of a blank, which is the same stack with a layer of HfO₂, less this stack's.", "check_against_measurements": "This method missed its check: for six elements, differences between mean shifts were 0.32 V off, where 0.25 was allowed and predicting no change gives 0.44. That supports a large change's direction, and not its size. The other quantities are unchecked. No measured shift was compared for Ce. No measured shift was compared for Ge.", "limits": "There is no silicon channel, gate metal or fixed charge, and the layer was put at the interface by hand. The potentials have no explicit long-range electrostatics. PET-MAD's energies favour large dipoles more than r²SCAN's do, so it probably exaggerates differences between layers. The slab's free faces can set its gap. The melt's height is fixed by an assumed volume for each oxide, which the added thickness mostly repeats.", "note": "This is one small glass. Its step scatters from glass to glass by 0.6 to 1.2 V, depending on the layer, so only the mean of many is a prediction. A state's shares are as the DFT code divides it among the atoms, and another division would give other shares.", "zero_of_the_shifts": "The blank only adds HfO₂ to HfO₂, which should shift nothing, yet its vacuum step lies 0.26 ± 0.05 V from that of the stack with no layer, for an unknown cause. So the zero of these shifts is unsure by about that much, and those from the blank were mostly more negative than the measured ones.", "threshold_shift_of_all_cells_V": {"mean": -0.392, "standard_error": 0.061, "cells": 122, "mean_from_the_stack_with_no_layer": -0.126}, "r2SCAN": {"vacuum_step_hafnia_less_silica_eV": -0.007, "slab_gap_eV": 0.681, "highest_filled_state_shares": {"O": 0.94, "Si": 0.0, "Hf": 0.06, "Ce": 0.0, "Ge": 0.0}, "lowest_empty_state_shares": {"O": 0.03, "Si": 0.0, "Hf": 0.0, "Ce": 0.97, "Ge": 0.0}, "threshold_shift_V": -1.611, "largest_force_left_eV_per_angstrom": 0.068, "dopants": {"Ce": {"effective_coordination_number": 4.32, "oxygen_bond_angstrom": 2.156, "share_of_its_oxygens_on_Si": 0.41, "share_of_its_oxygens_on_Hf": 0.53}, "Ge": {"effective_coordination_number": 4.19, "oxygen_bond_angstrom": 1.77, "share_of_its_oxygens_on_Si": 0.41, "share_of_its_oxygens_on_Hf": 0.53}}, "Si_O_Si_bridges": 40, "oxygens_on_one_Si": 16, "O_O_bonds": 0}, "structure_from_the_learned_potentials": {"cell_angstrom": [10.5, 10.5, 29.0], "elements": "O O O O Si O Si O O O O O Si O O Si Si Si O Si Si O O O Si O Si O O Si O O O Si O O O O O Si Si O O Si O O O O O Si Si O O O O O O Si Si O Si O O O Si Si O O Si O O Si O O Hf Hf O O O O O O O O O Hf Hf O Hf O Hf Hf Hf Hf O O Hf O Hf O O O O O O O O Hf Hf O Hf Hf Hf O O O Hf O O O O O O Hf O Hf O O O O O O Hf Hf O O O Hf O O O O Hf Hf O Ce O O Ge Ge O O O Ce O O O Ge O O Ce O O O Ce O Ge O", "tags": "101100001101111010111001000011101101111100010001011101000000111001010010112112121122211212111222212212111212222211222221211211111212212111122212111111111111111111111111", "positions_angstrom": [[3.996, 8.363, 10.315], [8.443, 6.073, 7.686], [7.41, 2.765, 14.993], [5.187, 10.296, 11.709], [9.724, 2.888, 8.168], [2.887, 0.908, 7.872], [4.263, 3.494, 6.84], [10.034, 6.24, 5.677], [0.807, 8.828, 10.014], [4.279, 3.473, 15.051], [4.219, 4.968, 6.173], [10.061, 6.524, 10.096], [3.495, 1.753, 9.086], [4.711, 5.96, 10.495], [0.894, 7.443, 12.303], [7.697, 0.242, 5.698], [0.928, 3.201, 13.526], [8.454, 5.959, 6.053], [6.932, 1.627, 10.71], [4.165, 5.112, 14.767], [4.653, 4.894, 11.748], [3.634, 6.554, 8.035], [2.22, 6.694, 5.871], [9.053, 0.562, 11.731], [1.938, 1.7, 6.786], [7.77, 4.581, 5.463], [6.352, 8.117, 5.957], [4.83, 7.526, 5.813], [7.831, 5.262, 10.141], [5.927, 0.418, 10.442], [8.584, 3.284, 11.635], [3.028, 2.708, 6.084], [8.918, 8.809, 8.829], [9.038, 5.655, 9.164], [8.655, 2.882, 6.98], [9.291, 1.971, 9.453], [10.105, 7.446, 15.134], [4.732, 8.218, 13.124], [2.263, 1.917, 10.097], [8.515, 1.842, 10.915], [7.491, 9.409, 8.341], [9.236, 10.458, 5.254], [0.541, 7.594, 7.771], [9.168, 10.099, 13.074], [6.641, 9.567, 5.225], [3.904, 3.24, 8.432], [10.012, 4.357, 8.802], [6.711, 9.745, 9.677], [6.643, 8.289, 7.54], [3.692, 6.899, 9.676], [7.71, 4.658, 11.688], [2.683, 9.555, 12.237], [7.672, 0.173, 7.332], [8.456, 0.296, 14.378], [0.144, 10.117, 7.539], [0.609, 8.67, 5.37], [5.844, 3.1, 6.669], [0.024, 8.908, 8.619], [0.727, 7.261, 6.171], [7.322, 1.73, 5.145], [0.833, 7.339, 10.71], [0.781, 4.025, 12.127], [2.142, 6.468, 10.153], [1.306, 0.767, 5.614], [0.179, 10.134, 5.908], [4.17, 9.033, 11.856], [0.671, 2.4, 7.587], [7.857, 3.523, 17.986], [3.73, 6.478, 6.437], [7.495, 7.1, 5.411], [4.82, 1.017, 9.47], [7.357, 3.101, 6.052], [10.356, 3.498, 18.448], [10.083, 2.32, 13.693], [7.424, 7.181, 23.427], [1.36, 3.764, 19.781], [2.409, 9.134, 19.713], [8.571, 1.932, 23.854], [7.538, 1.872, 19.902], [8.898, 3.683, 22.041], [2.133, 1.906, 16.133], [2.211, 8.389, 14.837], [3.321, 5.428, 23.852], [0.924, 3.679, 21.849], [0.885, 8.931, 23.807], [1.211, 0.348, 19.824], [9.041, 1.803, 18.536], [8.573, 8.93, 23.855], [9.048, 5.327, 18.233], [6.172, 3.684, 21.842], [6.23, 0.203, 19.612], [6.361, 3.574, 19.687], [1.173, 7.304, 19.65], [7.424, 3.682, 23.428], [3.327, 8.935, 23.851], [6.131, 8.933, 23.796], [4.763, 8.934, 22.321], [7.79, 0.149, 18.097], [10.015, 8.932, 22.332], [3.326, 1.932, 23.85], [0.254, 9.991, 13.413], [3.643, 3.682, 22.034], [10.396, 0.197, 18.308], [5.418, 3.94, 17.85], [5.194, 7.321, 18.309], [3.647, 7.182, 22.041], [2.363, 5.609, 19.858], [4.763, 1.934, 22.321], [7.427, 0.18, 23.428], [0.882, 1.933, 23.809], [10.014, 1.933, 22.333], [2.176, 3.68, 23.431], [9.03, 9.055, 18.62], [10.194, 1.822, 20.275], [8.896, 7.185, 22.036], [6.126, 5.432, 23.799], [2.176, 7.182, 23.432], [6.173, 7.18, 21.84], [0.926, 7.184, 21.848], [7.598, 5.284, 19.787], [3.646, 0.184, 22.034], [8.21, 5.638, 12.846], [7.502, 8.995, 20.0], [2.181, 0.181, 23.433], [3.094, 5.856, 15.76], [6.612, 7.108, 19.762], [4.269, 0.563, 14.768], [10.287, 8.881, 20.24], [5.099, 1.898, 20.154], [0.879, 5.436, 23.8], [8.176, 7.226, 18.331], [8.569, 5.434, 23.851], [4.76, 5.431, 22.323], [6.726, 4.112, 16.23], [6.13, 1.934, 23.795], [4.78, 10.034, 17.958], [10.319, 5.661, 19.979], [0.94, 3.426, 16.614], [5.656, 5.558, 15.276], [8.899, 0.182, 22.042], [0.925, 0.181, 21.852], [6.174, 0.181, 21.842], [1.193, 7.101, 16.254], [10.01, 5.435, 22.327], [8.479, 8.659, 12.927], [8.165, 7.1, 14.442], [6.578, 8.44, 15.371], [3.6, 3.809, 11.219], [8.901, 1.891, 14.901], [3.281, 1.988, 14.843], [8.172, 5.447, 16.306], [2.24, 1.973, 19.798], [2.413, 3.868, 17.976], [4.735, 9.036, 15.197], [5.088, 5.354, 20.157], [2.279, 2.283, 13.411], [9.72, 2.157, 16.434], [3.954, 8.717, 18.767], [4.999, 8.911, 20.248], [6.141, 4.322, 11.926], [1.729, 3.916, 10.344], [2.708, 7.518, 17.919], [0.386, 5.454, 17.035], [0.203, 7.885, 17.914], [3.854, 5.451, 18.172], [4.033, 5.416, 13.168], [1.499, 8.814, 13.294], [1.021, 4.2, 14.779]]}, "structure_after_r2SCAN": {"cell_angstrom": [10.5, 10.5, 29.0], "elements": "O O O O Si O Si O O O O O Si O O Si Si Si O Si Si O O O Si O Si O O Si O O O Si O O O O O Si Si O O Si O O O O O Si Si O O O O O O Si Si O Si O O O Si Si O O Si O O Si O O Hf Hf O O O O O O O O O Hf Hf O Hf O Hf Hf Hf Hf O O Hf O Hf O O O O O O O O Hf Hf O Hf Hf Hf O O O Hf O O O O O O Hf O Hf O O O O O O Hf Hf O O O Hf O O O O Hf Hf O Ce O O Ge Ge O O O Ce O O O Ge O O Ce O O O Ce O Ge O", "tags": "101100001101111010111001000011101101111100010001011101000000111001010010112112121122211212111222212212111212222211222221211211111212212111122212111111111111111111111111", "positions_angstrom": [[4.073, 8.427, 10.255], [8.443, 6.073, 7.686], [7.488, 2.908, 14.77], [5.155, 10.432, 11.64], [9.724, 2.888, 8.168], [2.887, 0.908, 7.872], [4.263, 3.494, 6.84], [10.034, 6.24, 5.677], [0.818, 8.848, 10.003], [4.304, 3.584, 14.791], [4.219, 4.968, 6.173], [10.122, 6.53, 10.07], [3.542, 1.73, 9.07], [4.783, 6.0, 10.396], [0.944, 7.486, 12.297], [7.697, 0.242, 5.698], [0.965, 3.273, 13.294], [8.454, 5.959, 6.053], [6.936, 1.7, 10.655], [4.187, 5.225, 14.62], [4.723, 4.98, 11.678], [3.634, 6.554, 8.035], [2.22, 6.694, 5.871], [9.083, 0.616, 11.636], [1.938, 1.7, 6.786], [7.77, 4.581, 5.463], [6.352, 8.117, 5.957], [4.83, 7.526, 5.813], [7.843, 5.338, 10.121], [5.962, 0.471, 10.388], [8.606, 3.342, 11.56], [3.028, 2.708, 6.084], [8.918, 8.787, 8.803], [9.068, 5.678, 9.158], [8.655, 2.882, 6.98], [9.29, 1.958, 9.41], [10.255, 7.699, 14.957], [4.809, 8.334, 13.059], [2.35, 1.94, 10.11], [8.52, 1.897, 10.866], [7.491, 9.409, 8.341], [9.236, 10.458, 5.254], [0.541, 7.594, 7.771], [9.238, 10.178, 12.977], [6.641, 9.567, 5.225], [3.904, 3.24, 8.432], [10.012, 4.357, 8.802], [6.76, 9.762, 9.699], [6.643, 8.289, 7.54], [3.74, 6.966, 9.652], [7.754, 4.721, 11.66], [2.696, 9.598, 12.11], [7.672, 0.173, 7.332], [8.53, 0.391, 14.272], [0.144, 10.117, 7.539], [0.609, 8.67, 5.37], [5.844, 3.1, 6.669], [0.024, 8.908, 8.619], [0.727, 7.261, 6.171], [7.322, 1.73, 5.145], [0.866, 7.366, 10.712], [0.792, 4.099, 11.88], [2.204, 6.532, 10.16], [1.306, 0.767, 5.614], [0.179, 10.134, 5.908], [4.206, 9.12, 11.804], [0.671, 2.4, 7.587], [7.989, 3.688, 17.756], [3.73, 6.478, 6.437], [7.495, 7.1, 5.411], [4.911, 1.012, 9.314], [7.357, 3.101, 6.052], [10.484, 3.667, 18.204], [10.135, 2.385, 13.47], [7.592, 7.359, 23.173], [1.501, 3.883, 19.533], [2.573, 9.293, 19.457], [8.74, 2.11, 23.601], [7.719, 2.042, 19.691], [9.066, 3.861, 21.788], [2.184, 2.029, 15.879], [2.358, 8.563, 14.736], [3.49, 5.606, 23.598], [1.092, 3.857, 21.595], [1.053, 9.109, 23.554], [1.376, 0.503, 19.575], [9.196, 1.966, 18.308], [8.742, 9.108, 23.601], [9.184, 5.491, 18.012], [6.341, 3.862, 21.588], [6.413, 0.385, 19.384], [6.517, 3.735, 19.454], [1.332, 7.454, 19.446], [7.593, 3.859, 23.174], [3.496, 9.113, 23.597], [6.3, 9.111, 23.542], [4.932, 9.112, 22.068], [7.921, 0.324, 17.863], [10.184, 9.11, 22.079], [3.495, 2.11, 23.597], [0.326, 10.107, 13.297], [3.812, 3.859, 21.78], [10.54, 0.363, 18.066], [5.536, 4.043, 17.635], [5.35, 7.477, 18.076], [3.816, 7.36, 21.788], [2.507, 5.752, 19.613], [4.932, 2.111, 22.068], [7.595, 0.358, 23.174], [1.051, 2.111, 23.556], [10.183, 2.11, 22.08], [2.345, 3.858, 23.178], [9.185, 9.222, 18.39], [10.39, 2.018, 20.016], [9.065, 7.363, 21.783], [6.295, 5.61, 23.545], [2.345, 7.359, 23.179], [6.342, 7.358, 21.586], [1.094, 7.362, 21.594], [7.753, 5.454, 19.556], [3.815, 0.362, 21.781], [8.283, 5.69, 12.798], [7.669, 9.163, 19.761], [2.35, 0.359, 23.18], [3.069, 5.927, 15.57], [6.774, 7.276, 19.516], [4.342, 0.701, 14.52], [10.453, 9.064, 19.996], [5.269, 2.058, 19.889], [1.048, 5.614, 23.546], [8.325, 7.395, 18.08], [8.738, 5.612, 23.598], [4.929, 5.609, 22.07], [6.834, 4.246, 16.044], [6.299, 2.112, 23.541], [4.87, 10.132, 17.579], [10.458, 5.839, 19.731], [1.049, 3.598, 16.374], [5.639, 5.678, 15.219], [9.068, 0.359, 21.788], [1.094, 0.358, 21.599], [6.343, 0.359, 21.588], [1.323, 7.258, 16.08], [10.179, 5.613, 22.074], [8.56, 8.745, 12.783], [8.294, 7.241, 14.348], [6.724, 8.563, 15.257], [3.681, 3.872, 11.165], [8.97, 2.016, 14.711], [3.324, 2.098, 14.589], [8.25, 5.609, 16.074], [2.419, 2.12, 19.541], [2.519, 4.03, 17.719], [4.88, 9.232, 15.134], [5.246, 5.522, 19.9], [2.314, 2.363, 13.154], [9.815, 2.329, 16.208], [4.103, 8.856, 18.509], [5.158, 9.131, 19.97], [6.187, 4.387, 11.907], [1.873, 3.971, 10.204], [2.875, 7.662, 17.662], [0.447, 5.608, 16.76], [0.357, 8.034, 17.722], [3.999, 5.596, 17.944], [4.081, 5.596, 13.033], [1.547, 8.905, 13.23], [1.074, 4.306, 14.505]]}, "run_times": ["melt and quench of 2 cells with the learned potential PET-MAD, 64 runs (168 atoms): 2,917 to 5,629 s each on 4 vCPUs (AMD EPYC, Intel Xeon).", "r²SCAN relaxation, 128 runs (168 atoms): 474 to 12,619 s each on 16 vCPUs (AMD EPYC, Intel Xeon).", "HSE06 single point, 4 runs (168 atoms): 518 to 1,249 s each on 16 vCPUs (AMD EPYC, Intel Xeon)."]}